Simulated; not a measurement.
{"formula": "FeAuTe4", "space_group": "C2/m", "property": "plasma frequency and Fermi velocity", "method": {"name": "r²SCAN+rVV10", "program": "The DFT code and BoltzTraP2 26.3.1", "known_error": "In our tests on 28 metals, its plasma frequencies missed the measured ones by 13% in the median and were mostly too high, most of all in the magnets Fe and FeSn, at 1.7 and 2.6 times the measured."}, "notes": ["BoltzTraP2 interpolated the bands from 2684 irreducible k-points. The sums over the Fermi surface are at 300 K, without spin–orbit coupling. The plasma frequency is Drude's, unscreened. All electrons are taken to have one mean free path λ, which isn't calculated. Correlations that make electrons heavier are left out.", "These are the figures of the magnetic order that is given, and can change much with that order.", "The remaining notes are on the crystal's structure and ground state.", "r²SCAN+rVV10 can give a metal moments that are too large, or that the real one lacks, and can choose the wrong order."], "values": {"plasma_frequency_eV": 4.9, "rms_fermi_velocity_1e5_m_per_s": 7.17, "resistivity_times_mean_free_path_1e-16_ohm_m2": 16.1, "lowest_plasma_frequency_eV": 3.15, "highest_plasma_frequency_eV": 5.87, "resistivity_times_mean_free_path_along_best_axis_1e-16_ohm_m2": 11.9, "resistivity_times_mean_free_path_along_worst_axis_1e-16_ohm_m2": 31.4, "spin_polarisation_of_current_percent": 44}, "structure": {"cell": {"a": 12.879, "b": 4.004, "c": 7.122, "beta": 123.6}, "sites": [["Fe", "2a", 0, 0, 0], ["Au", "2d", 0, 0.5, 0.5], ["Te", "4i", 0.1464, 0, 0.8439], ["Te", "4i", 0.3735, 0, 0.7014]], "relaxed_in": "r²SCAN+rVV10", "starting_structure": "a calculated one from the Alexandria database"}, "ground_state": {"method": "r²SCAN+rVV10", "program": "dft", "energy_above_hull_meV_per_atom": 53, "magnetic_order": "ferromagnetic"}, "notes_on_the_results": {"notes": ["The plasma frequency is 5.87 eV at 27° from the normal to the ab plane, 5.25 along b and 3.15 at 8° from [10−1], with a root mean square of 4.90.", "The resistivity times λ is 11.9 × 10⁻¹⁶ Ω m² at 26° from the normal to the ab plane, 14.2 along b and 31.4 at 7° from [10−1], with a harmonic mean of 16.1.", "The mean plasma frequency is 4.16 eV for the majority spin and 2.59 eV for the minority spin, which add in squares. In these sums the two spins have 0.25 and 0.20 states per eV and atom, with root-mean-square velocities of 8.16 and 5.70 × 10⁵ m/s. With one relaxation time, the current's spin polarisation is 44%, in favour of the majority spin."]}, "run_times": {"this_property": ["r²SCAN+rVV10 single point with band energies, 11 runs (6 atoms, 576 k-points, spin-polarised): from 29 s (bands at 476 k-points) to 51 s (bands at 671 k-points) on 16 vCPUs (AMD EPYC), summing to 7.3 min.", "BoltzTraP2, band interpolation and Boltzmann transport, 4 runs (6 atoms, 11 bands): from 10 s (152 irreducible k-points) to 44 s (2,684 irreducible k-points) on 4 vCPUs (AMD EPYC), summing to 76 s.", "Together these used 2.0 vCPU-hours."]}}